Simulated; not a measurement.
{"formula": "Y2FeRu5B2", "space_group": "P4/mbm", "property": "band gap", "method": {"name": "HSE06, without phonons or spin–orbit coupling", "program": "dft", "known_error": "In our tests HSE06 closed several narrow gaps, of up to 0.3 eV, and an optical one of 0.75 eV. A zero can also be false where the real crystal has a lower symmetry."}, "notes": ["The remaining notes are on the crystal's structure and ground state.", "r²SCAN puts the magnetic metals Cr, Fe and Co too low in energy beside many of their compounds, so one that has been made can seem unstable, most of all where that element is among its competing phases.", "r²SCAN can give a metal moments that are too large, or that the real one lacks, and can choose the wrong order."], "caution": "The crystal's structure or ground state is in some doubt; see the notes after the results.", "values": {"band_gap_eV": 0.0}, "structure": {"cell": {"a": 9.476, "c": 3.087}, "sites": [["Y", "4g", 0.1756, 0.6756, 0], ["Fe", "2a", 0, 0, 0], ["Ru", "2c", 0, 0.5, 0.5], ["Ru", "8j", 0.0692, 0.2152, 0.5], ["B", "4g", 0.3768, 0.8768, 0]], "relaxed_in": "r²SCAN", "starting_structure": "a calculated one from the Alexandria database"}, "ground_state": {"method": "r²SCAN", "program": "dft", "energy_above_hull_meV_per_atom": 33, "band_gap_eV": 0.0, "magnetic_order": "antiferromagnetic"}, "notes_on_the_results": {"notes": ["The remaining notes are on the crystal's structure and ground state.", "A non-collinear magnetic order, of which none was calculated, is likely to be lower."]}, "run_times": {"this_property": ["HSE06 single point with band energies (20 atoms, 81 k-points, bands at 11 k-points, spin-polarised): 1.7 min on 16 vCPUs (AMD EPYC).", "HSE06 single point (20 atoms, 81 k-points, spin-polarised): 3.8 min on 16 vCPUs (Intel Xeon).", "Together these used 88 vCPU-minutes."]}}